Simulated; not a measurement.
{"formula": "Se2S", "space_group": "C2", "property": "dielectric response", "method": {"name": "r²SCAN perturbation theory for the field, and r²SCAN+rVV10 finite displacements for the vibrations, at 0 K", "program": "dft", "known_error": "In our tests against measurements, in r²SCAN, electronic permittivities of main-group and closed-shell compounds were typically 4% too high (65 crystals), and static ones under 20 were 4% off (85, mostly measured at room temperature)."}, "notes": ["In our tests on crystals that have gaps under 1.5 eV and no Pb or Bi, the electronic permittivity was up to 40% off.", "The indices and the reflectance, at normal incidence, hold well below the gap and above the vibrations, and the polarisability is by Clausius and Mossotti's relation. A single permittivity is a mean over directions, and the single index and the reflectance follow from the mean electronic permittivity. The principal indices are listed lowest first, and the birefringence is their spread.", "Tensors have x along a and y in the plane of a and b, and a Born tensor is that of the atom at its site's listed position, with a row for each direction of the field.", "The listed frequencies are harmonic, at Γ and transverse, with each degenerate set given once. Stability away from Γ wasn't calculated.", "The static permittivity is for a cell that keeps its shape, so it leaves out any part from a piezoelectric strain.", "The remaining notes are on the crystal's structure and ground state.", "The gap in r²SCAN+rVV10 is typically 20 to 30% too narrow, by our tests."], "structure": {"cell": {"a": 7.286, "b": 4.447, "c": 4.825, "beta": 90.69}, "sites": [["Se", "4c", 0.1148, 0, 0.3256], ["S", "2a", 0, 0.3068, 0]], "relaxed_in": "r²SCAN+rVV10", "starting_structure": "a calculated one from the Alexandria database"}, "values": {"static_permittivity": 8.9, "electronic_permittivity": 8.19, "ionic_permittivity": 0.71, "refractive_index": 2.86, "principal_refractive_indices": [2.49, 2.681, 3.344], "birefringence": 0.854, "reflectance_below_the_gap": 0.232, "electronic_polarisability_Å3_per_formula_unit": 13.2, "static_permittivity_tensor": [[7.93, 0, 0.13], [0, 6.55, 0], [0.13, 0, 12.2]], "electronic_permittivity_tensor": [[7.19, 0, -0.03], [0, 6.2, 0], [-0.03, 0, 11.2]], "born_charges_e": [{"site": "Se", "mean": 0.27, "tensor": [[0.39, -0.73, -0.12], [-0.76, 0.06, -0.39], [-0.14, -0.81, 0.37]]}, {"site": "S", "mean": -0.55, "tensor": [[-0.79, 0, 0.23], [0, -0.12, 0], [0.28, 0, -0.73]]}], "infrared_active_frequencies_cm-1": [113, 164, 189, 230, 329, 331], "permittivity_that_each_adds": [0.33, 0.11, 0.22, 0.0, 0.04, 0.01], "other_optical_frequencies_cm-1": [], "highest_polar_longitudinal_frequency_cm-1": 331}, "ground_state": {"method": "r²SCAN+rVV10", "program": "dft", "energy_above_hull_meV_per_atom": 35, "magnetic_order": "none"}, "notes_on_the_results": {"notes": ["Of the 0.71 that the ions add to the mean permittivity, 0.33 comes from the vibration at 113 cm⁻¹ (kinetic energy 87% Se and 13% S), 0.22 from that at 189 cm⁻¹ (72% S and 28% Se) and 0.11 from that at 164 cm⁻¹ (88% Se and 12% S). The polar vibrations' mean frequency, weighted by what each adds and taken over inverse squares, is 139 cm⁻¹.", "The lowest optical vibration's kinetic energy is 87% Se and 13% S, and the highest one's 71% S and 29% Se.", "The remaining notes are on the crystal's structure and ground state.", "The crystal's relaxation began in space group P1 with 3 atoms in the primitive cell, and ended within 0.03 Å of the higher symmetry of space group C2."]}, "run_times": {"this_property": ["r²SCAN+rVV10 finite-difference Γ-point phonons with their ground state (3 atoms, 210 k-points): 1.7 min on 16 vCPUs (AMD EPYC).", "r²SCAN DFPT permittivity and Born charges with their ground state (3 atoms, 210 k-points, 480-point k-mesh for the field's response in a reduced basis, 1,440-point k-mesh for the sum of the electric susceptibility): 84 s on 16 vCPUs (AMD EPYC).", "Together these used 50 vCPU-minutes."]}}